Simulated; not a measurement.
{"formula": "C4H4CuO6", "space_group": "P2_12_12", "property": "relaxed structure and formation energy", "method": {"name": "r²SCAN+rVV10", "program": "dft", "known_error": "On molecular and organic crystals with hydrogen in our tests, none with a Hubbard U, it put 14 formation energies 0.1 eV per atom below their measured enthalpies, and made volumes 5% too small, on average. Its competing phases and elements may have used any of our builds. Put on one zero, their energies agreed within 0.13 meV per atom in nine of ten, but about one magnetic run in fifty ended in another state."}, "notes": ["The hull is built from a list of measured and predicted phases of these elements, in the same method. Most of those were relaxed by a learned potential and then loosely by DFT, which in a few left the potential's cell as it was.", "In our tests the cohesive energies of 22 transition metals missed by 0.4 eV per atom on average, and a compound carries its elements' errors in proportion.", "The formation energy leaves out zero-point energy, which matters with so much hydrogen.", "An organic compound can lie far above the hull and still keep, since its bonds change only over high barriers.", "The groups are judged by their atoms' distances, and leave out bonds to metals.", "A label such as H1 counts that element's sites, in the structure's order.", "The formation energy is relative to fcc Cu, H₂ molecules, graphite and O₂ molecules.", "Our list of phases has no other structure of this formula, so none was compared.", "r²SCAN binds monovalent Cu in oxides too weakly against divalent Cu and the metal, by about 0.1 eV for each Cu atom in our test against measurement. So it makes Cu₂O unstable against CuO and Cu, though the real one is stable.", "Without a U, the gap in r²SCAN+rVV10 of a compound with moments on an open d shell can be several times too narrow.", "r²SCAN+rVV10 can choose the wrong magnetic order, or give one to a crystal that really has none."], "caution": "Some of these results are doubtful; see the notes after them.", "structure": {"cell": {"a": 4.928, "b": 11.691, "c": 8.921}, "sites": [["Cu", "4c", 0.0785, 0.2125, 0.2541], ["H", "4c", 0.1567, 0.917, 0.9], ["H", "4c", 0.164, 0.3613, 0.891], ["H", "4c", 0.2213, 0.0515, 0.6227], ["H", "4c", 0.2473, 0.9903, 0.3365], ["C", "4c", 0.0278, 0.9355, 0.9967], ["C", "4c", 0.0965, 0.8435, 0.5393], ["C", "4c", 0.09, 0.0534, 0.524], ["C", "4c", 0.2373, 0.1298, 0.9761], ["O", "4c", 0.1425, 0.6228, 0.1442], ["O", "4c", 0.1599, 0.7847, 0.4259], ["O", "4c", 0.1622, 0.8998, 0.1332], ["O", "4c", 0.1715, 0.687, 0.9105], ["O", "4c", 0.1888, 0.8305, 0.6688], ["O", "4c", 0.2446, 0.0625, 0.3901]], "relaxed_in": "r²SCAN+rVV10", "before_relaxation": {"source": "a measured one from the Crystallography Open Database", "space_group": "P2_12_12", "cell": {"a": 4.981, "b": 11.751, "c": 8.969}, "sites": [["Cu", "4c", 0.0912, 0.2112, 0.2544], ["H", "4c", 0.1417, 0.9134, 0.912], ["H", "4c", 0.2008, 0.3708, 0.8772], ["H", "4c", 0.2115, 0.0499, 0.6185], ["H", "4c", 0.225, 0.9939, 0.3466], ["C", "4c", 0.0212, 0.9341, 0.9969], ["C", "4c", 0.0879, 0.842, 0.54], ["C", "4c", 0.0891, 0.0524, 0.5302], ["C", "4c", 0.2461, 0.1274, 0.9776], ["O", "4c", 0.1394, 0.6228, 0.1436], ["O", "4c", 0.1421, 0.7841, 0.4267], ["O", "4c", 0.1465, 0.8982, 0.135], ["O", "4c", 0.1611, 0.682, 0.9077], ["O", "4c", 0.1784, 0.828, 0.6691], ["O", "4c", 0.2473, 0.0553, 0.395]]}}, "values": {"formation_energy_eV_per_atom": -0.82, "energy_above_hull_meV_per_atom": 160, "cohesive_energy_eV_per_atom": 4.91, "band_gap_eV": 1.32, "gap_is_direct": false, "least_direct_gap_eV": 1.34, "density_g_per_cm3": 2.73, "volume_Å3_per_atom": 8.57, "magnetic_order": "ferromagnetic", "kind_of_order_is_decided_in_this_method": false, "net_moment_μB_per_formula_unit": 1.0, "covalent_groups_of_non_metals_per_formula_unit": {"C4H4O6": 1}, "dimensions_of_bonding": 3, "is_polar": false, "nearest_neighbours_Å": {"H–O": 0.97, "H–C": 1.09, "C–O": 1.23, "Cu–O": 1.92}, "neighbours": {"Cu": "6 O at 1.92 to 2.42 Å [CuO₆ octahedron, uneven bonds, angles 79 to 98°]", "H1 and H3": "1 C at 1.09 Å", "H2": "1 O at 0.99 Å, facing 1 O at 1.76 Å (O–H···O 169°)", "H4": "1 O at 0.97 Å, facing 1 O at 2.14 Å (O–H···O 148°)", "C1 and C3": "1 H at 1.09 Å, 1 O at 1.42 to 1.45 Å and 2 C at 1.52 to 1.53 Å", "C2 and C4": "2 O at 1.23 to 1.29 Å (123 to 126° apart) and 1 C at 1.52 Å", "O1": "1 C at 1.23 Å and 1 Cu at 2.42 Å (C–O–Cu 121°)", "O2, O4 and O5": "1 C at 1.25 to 1.29 Å and 1 Cu at 1.92 to 1.94 Å (C–O–Cu 117 to 129°)", "O3 and O6": "1 H at 0.97 to 0.99 Å, 1 C at 1.42 to 1.45 Å and 1 Cu at 2.07 to 2.28 Å (C–O–Cu 108 to 111°)"}, "lowest_mixture_of_other_formulas": [{"formula": "CO2", "space_group": "Pa-3", "share_of_atoms": 0.4, "formation_energy_eV_per_atom": -1.384, "structure_is_from": "the Materials Project"}, {"formula": "H2O", "space_group": "R-3", "share_of_atoms": 0.4, "formation_energy_eV_per_atom": -1.067, "structure_is_from": "the Materials Project"}, {"formula": "C", "share_of_atoms": 0.133}, {"formula": "Cu", "share_of_atoms": 0.067}], "energy_above_that_mixture_meV_per_atom": 160}, "measured": ["Measured at 200 K: a = 4.981 Å, b = 11.751 Å and c = 8.969 Å (Liu et al., Dalton transactions, 2013; COD 7023997). The relaxed volume is 2.1% smaller. In the measured cell, the relaxed fractional coordinates put every atom but H within 0.10 Å of its measured place, and every H within 0.25 Å. A measured place of H is often rough, above all where it was found with X-rays, which hardly see H and put it too near the atom that it is bonded to.", "Measured: volume 8.75 Å³/atom (200 K, diffraction)."], "notes_on_the_results": {"notes": ["DFT reaches this structure both by itself and after a learned potential has taken the relaxation's first steps. No distortion of lower symmetry was looked for, except any that an order of spins or orbitals brings, so the crystal may be unstable against one.", "Another state ties with parallel spins, which are shown by convention.", "The relaxed crystal is itself among the listed phases, and the Materials Project or the COD lists a sample in its space group.", "The magnetic order is undecided, since the lowest states are too close to rank with confidence.", "The gap depends on the order: in r²SCAN+rVV10 and on the same k-points, another state, with opposed spins and no net moment, has a gap that is 0.12 eV wider.", "The band gap is indirect, from Γ to the zone-boundary point k = (0.5, 0, 0). Both edges of the gap belong to the minority spin. The least direct gap within one spin lies at Γ. Here k is in the reciprocal axes of the conventional cell."]}, "run_times": {"relaxation_and_ground_state": ["The learned potential PET-MAD, first guess at the structure, which DFT may not use (60 atoms): 47 s on 4 vCPUs (AMD EPYC).", "r²SCAN+rVV10 single point, 22 runs: from 7 s (60 atoms, 16 k-points, light settings) to 2.0 min (60 atoms, 96 k-points, spin-polarised) on 16 vCPUs (AMD EPYC), summing to 11 min.", "r²SCAN+rVV10 relaxation, 2 runs (60 atoms, spin-polarised): 40 s (12 k-points, 9 steps) and 1.7 min (24 k-points, 13 steps) on 16 vCPUs (AMD EPYC).", "r²SCAN+rVV10 single point with band energies, 3 runs (60 atoms, 96 k-points, spin-polarised): from 53 s (bands at 6 k-points) to 99 s (bands at 54 k-points) on 16 vCPUs (AMD EPYC), summing to 3.6 min.", "Together these used 4.7 vCPU-hours."]}}